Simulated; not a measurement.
{"formula": "Na8SnSi6O18", "space_group": "R-3m", "property": "Seebeck coefficient against doping and temperature", "of": {"carriers": "holes"}, "method": {"name": "Boltzmann equation at a constant relaxation time, on r²SCAN's bands with spin–orbit coupling", "program": "The DFT code and BoltzTraP2 26.3.1", "known_error": "In our only tests with gaps over 1 eV in r²SCAN, on three oxides and TiCoSb, whose gaps reach 2.2 eV, it fell short of all 14 measured coefficients, typically by a third."}, "notes": ["BoltzTraP2 interpolated the bands from 66 k-points that symmetry leaves distinct, and misses further points near the edges by about 3 meV.", "Each mass is that of one parabolic band with as many holes and the same conductivity or Seebeck coefficient.", "The values without an axis are for grains of all orientations side by side.", "While one sign of carrier conducts, the coefficient depends on how the relaxation time changes with energy, and not on its length. The second set of values has scattering in proportion to the density of states, which in doped crystals missed measurements by more, nearly always falling short, and sometimes had the wrong sign.", "Doping only moves the Fermi level in the static crystal's bands, which is crude at 10²¹ per cm³. Phonon drag and polarons are left out, and whether the crystal can be so doped or so heated isn't calculated.", "The remaining notes are on the crystal's structure and ground state.", "The gap in r²SCAN is typically 20 to 30% too narrow, by our tests."], "caution": "Some of these results are doubtful; see the notes after them.", "structure": {"cell": {"a": 10.195, "c": 13.205}, "sites": [["Na", "6c", 0, 0, 0.2433], ["Na", "9d", 0.5, 0, 0.5], ["Na", "9e", 0.5, 0, 0], ["Sn", "3a", 0, 0, 0], ["Si", "18h", 0.1522, 0.8478, 0.5692], ["O", "18g", 0.2578, 0, 0.5], ["O", "18h", 0.0894, 0.9106, 0.099], ["O", "18h", 0.1125, 0.8875, 0.6761]], "relaxed_in": "r²SCAN", "starting_structure": "a calculated one from the Materials Project"}, "values": {"net_doping_per_cm3": [1e+18, 1e+19, 1e+20, 1e+21], "seebeck_coefficient_microvolt_per_K": {"300 K": [806, 607, 409, 211], "600 K": [859, 661, 462, 264], "900 K": [887, 689, 490, 291]}, "seebeck_coefficient_with_scattering_by_density_of_states_microvolt_per_K": {"300 K": [776, 578, 380, 190], "600 K": [875, 676, 478, 285], "900 K": [938, 740, 542, 346]}, "seebeck_coefficient_by_axis_microvolt_per_K": {"a": {"300 K": [807, 609, 410, 212], "600 K": [860, 662, 463, 265], "900 K": [889, 691, 493, 294]}, "c": {"300 K": [801, 603, 405, 208], "600 K": [855, 657, 458, 260], "900 K": [878, 680, 481, 282]}}, "conductivity_over_relaxation_time_1e18_per_ohm_m_s": {"300 K": [0.0023, 0.023, 0.23, 2.2], "600 K": [0.0016, 0.016, 0.16, 1.5], "900 K": [0.0012, 0.012, 0.12, 1.2]}, "conductivity_over_relaxation_time_by_axis_1e18_per_ohm_m_s": {"a": {"300 K": [0.0027, 0.027, 0.27, 2.5], "600 K": [0.0018, 0.018, 0.18, 1.8], "900 K": [0.0015, 0.015, 0.14, 1.4]}, "c": {"300 K": [0.0016, 0.016, 0.15, 1.4], "600 K": [0.001, 0.01, 0.1, 0.98], "900 K": [0.00078, 0.0078, 0.078, 0.75]}}, "fermi_level_below_the_valence_band_top_eV": {"300 K": [-0.19, -0.13, -0.07, 0.0], "600 K": [-0.43, -0.31, -0.19, -0.07], "900 K": [-0.68, -0.5, -0.32, -0.14]}, "conductivity_mass_in_electron_masses": {"300 K": [12, 12, 12, 13], "600 K": [18, 18, 18, 19], "900 K": [23, 23, 23, 24]}, "seebeck_mass_in_electron_masses": {"300 K": [11, 11, 11, 11], "600 K": [8.5, 8.5, 8.4, 8.2], "900 K": [7.0, 7.0, 7.0, 6.8]}, "highest_power_factor_over_relaxation_time_1e10_W_per_m_K2_s": {"300 K": 9.6, "600 K": 10, "900 K": 10}, "doping_at_that_power_factor_per_cm3": {"300 K": 1e+21, "600 K": 1e+21, "900 K": 1e+21}, "seebeck_coefficient_at_that_power_factor_microvolt_per_K": {"300 K": 211, "600 K": 264, "900 K": 291}, "gap_of_these_bands_eV": 4.87}, "ground_state": {"method": "r²SCAN", "program": "dft", "energy_above_hull_meV_per_atom": 0, "magnetic_order": "none"}, "notes_on_the_results": {"notes": ["The holes are so heavy that they may hop rather than move in bands, which the calculation assumes.", "The bands have a gap of 4.87 eV, against a gap of 4.87 eV without spin–orbit coupling.", "Within 0.3 eV of their top, the valence bands have maxima at the zone-boundary point k = (0, 0, 1.5) (one valley, shared by 3 bands) and at the zone-boundary point k = (0, 0, 1.5) (one valley, 0.09 eV lower). Here k is in the reciprocal axes of the conventional cell. Valleys with a barrier of under 15 meV between them count as one.", "The highest power factor is sought among the dopings of 10¹⁷ to 10²¹ per cm³ that give the coefficient the carriers' own sign, and leave the Fermi level within 0.5 eV of the gap. At 300, 600 and 900 K it is still rising at one of those limits."]}, "run_times": {"this_property": ["r²SCAN+SOC single point with band energies, 3 runs (33 atoms, 3×3×3 k-mesh): from 26 s (bands at 16 k-points) to 39 s (bands at 18 k-points) on 16 vCPUs, summing to 99 s.", "BoltzTraP2, band interpolation and Boltzmann transport (33 atoms, 19 bands, 66 irreducible k-points): 4 s on 4 vCPUs (AMD EPYC).", "BoltzTraP2, band interpolation and search for valleys (33 atoms, 19 bands, 66 irreducible k-points): 3 s on 4 vCPUs (AMD EPYC).", "Together these used 27 vCPU-minutes."]}}